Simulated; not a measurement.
{"formula": "La2S6O21", "space_group": "P-1", "property": "spin–orbit splittings at the band edges", "method": {"name": "r²SCAN with spin–orbit coupling", "program": "dft", "known_error": "In our tests on 11 semiconductors with no atom heavier than tellurium, r²SCAN's split-off energies were typically 5% under the measured ones (in Carrier and Wei, arXiv:cond-mat/0403409), while its gaps are usually too narrow, and its spin splittings have had only one test against measurement (Sakano et al., arXiv:1205.3005)."}, "notes": ["The bands, and so the gap, were made self-consistent with spin–orbit coupling, with no atom moved.", "The crystal has an inversion, which with time reversal keeps every level twofold, so no band's spins are split.", "Coordinates of k are in the reciprocal axes of the conventional cell.", "The remaining notes are on the crystal's structure and ground state.", "The gap in r²SCAN is typically 20 to 30% too narrow, by our tests."], "values": {"r²SCAN_gap_without_the_coupling_eV": 5.06, "r²SCAN_gap_with_the_coupling_eV": 4.98, "valence_top_at": "zone-boundary point k = (0.5, 0, 0)", "conduction_bottom_at": "zone-boundary point k = (0, 0.5, 0)", "valence_spin_splitting_meV": 0, "valence_spin_splitting_coefficient_α_eV_Å": 0, "conduction_spin_splitting_meV": 0, "conduction_spin_splitting_coefficient_α_eV_Å": 0}, "structure": {"cell": {"a": 6.745, "b": 10.611, "c": 11.671, "alpha": 91.4, "beta": 97.29, "gamma": 95.63}, "sites": [["La", "2i", 0.1085, 0.0968, 0.2622], ["La", "2i", 0.3224, 0.4115, 0.7239], ["S", "2i", 0.0929, 0.8157, 0.4531], ["S", "2i", 0.146, 0.4452, 0.2331], ["S", "2i", 0.1829, 0.1643, 0.9381], ["S", "2i", 0.1947, 0.6725, 0.9121], ["S", "2i", 0.4215, 0.076, 0.7772], ["S", "2i", 0.4591, 0.7016, 0.542], ["O", "2i", -0.0102, 0.917, 0.1171], ["O", "2i", -0.0068, 0.4997, 0.6998], ["O", "2i", 0.0324, 0.4164, 0.1061], ["O", "2i", 0.0452, 0.81, 0.5701], ["O", "2i", 0.0614, 0.2466, 0.6326], ["O", "2i", 0.1682, 0.9407, 0.4203], ["O", "2i", 0.166, 0.7772, 0.8354], ["O", "2i", 0.2051, 0.1683, 0.0623], ["O", "2i", 0.2077, 0.2883, 0.8886], ["O", "2i", 0.2054, 0.3259, 0.2773], ["O", "2i", 0.2212, 0.7029, 0.0324], ["O", "2i", 0.2389, 0.0105, 0.716], ["O", "2i", 0.2729, 0.7275, 0.4435], ["O", "2i", 0.3173, 0.5326, 0.2162], ["O", "2i", 0.3284, 0.5854, 0.8731], ["O", "2i", 0.3793, 0.0942, 0.9116], ["O", "2i", 0.3679, 0.6214, 0.6235], ["O", "2i", 0.4219, 0.3653, 0.5301], ["O", "2i", 0.4097, -0.0022, 0.2095], ["O", "2i", 0.4481, 0.1765, 0.4115], ["O", "2i", 0.469, 0.2024, 0.7377]], "relaxed_in": "r²SCAN", "starting_structure": "a guess, made by putting other elements into another crystal's structure, and relaxing or resizing it with learned potentials"}, "ground_state": {"method": "r²SCAN", "program": "dft", "energy_above_hull_meV_per_atom": 0, "magnetic_order": "none"}, "notes_on_the_results": {"notes": ["Without the coupling, neither edge is a threefold level that lies clear of the other bands, so no split-off energy is given."]}, "run_times": {"this_property": ["r²SCAN+SOC single point with band energies (58 atoms, 12 k-points, with a search for the band edges over many further k-points): 47 s on 16 vCPUs (AMD EPYC)."]}}